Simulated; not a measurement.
{"formula": "Nb6InAl", "space_group": "Pm-3", "property": "plasma frequency and Fermi velocity", "method": {"name": "r²SCAN", "program": "The DFT code and BoltzTraP2 26.3.1", "known_error": "In our tests on 28 metals, its plasma frequencies missed the measured ones by 13% in the median and were mostly too high, most of all in the magnets Fe and FeSn, at 1.7 and 2.6 times the measured."}, "notes": ["BoltzTraP2 interpolated the bands from 589 irreducible k-points. The sums over the Fermi surface are at 300 K, without spin–orbit coupling. The plasma frequency is Drude's, unscreened. All electrons are taken to have one mean free path λ, which isn't calculated. Correlations that make electrons heavier are left out."], "structure": {"cell": {"a": 5.245}, "sites": [["Nb", "6f", 0.2594, 0, 0.5], ["In", "1a", 0, 0, 0], ["Al", "1b", 0.5, 0.5, 0.5]], "relaxed_in": "r²SCAN", "starting_structure": "a calculated one, made by putting other elements into a structure from the Materials Project or the Crystallography Open Database and relaxing it with the learned potential PET-OMat"}, "values": {"plasma_frequency_eV": 4.0, "rms_fermi_velocity_1e5_m_per_s": 2.87, "resistivity_times_mean_free_path_1e-16_ohm_m2": 9.65}, "ground_state": {"method": "r²SCAN", "program": "dft", "energy_above_hull_meV_per_atom": 36, "magnetic_order": "none"}, "notes_on_the_results": {"notes": ["On their own k-mesh, these sums have 1.34 states per eV and atom at the Fermi level."]}, "run_times": {"this_property": ["r²SCAN single point with band energies, 2 runs (8 atoms, 432 k-points): 9 s (bands at 38 k-points) and 11 s (bands at 90 k-points) on 4 vCPUs (AMD EPYC).", "r²SCAN single point with band energies, 5 runs (8 atoms, 432 k-points): from 9 s (bands at 226 k-points) to 14 s (bands at 320 k-points) on 16 vCPUs (AMD EPYC), summing to 56 s.", "BoltzTraP2, band interpolation and Boltzmann transport, 4 runs (8 atoms): from 3 s (6 bands, 38 irreducible k-points) to 8 s (8 bands, 589 irreducible k-points) on 4 vCPUs (AMD EPYC), summing to 19 s.", "Together these used 18 vCPU-minutes."]}}